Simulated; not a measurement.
{"step": "Co(tmeda)Cl* + Al(C2H5)3Cl* → Co(tmeda)(C2H5)Cl* + Al(C2H5)2Cl*", "abbreviations": {"tmeda": "tetramethylethylenediamine, C6H16N2"}, "face": "CoAl(110)", "about": "Part of a network of reactions for the thermal atomic layer deposition of CoAl on itself. The slab was cut from the crystal at rev-vdW-DF2's lattice (a = 2.839 Å), and is 6.2 Å thick, with its lowest 50% of atoms held and Al and Co outermost. It's the face that NiAl and RhAl have lowest in rev-vdW-DF2, and its surface energy is 5% above that of CoAl's own lowest, (210), at the middle of the film's range of chemical potentials. In rev-vdW-DF2's tests of this slab with Cl, CO and an adatom, a finer k-mesh than the energies' moved an energy of adsorption by up to 0.02 eV (0.8%), a wider cell (where the site was the same) by 0.006 eV (0.3%), and more held layers by 0.04 eV (1.9%), where the percentages are of those energies' mean size. The clean slab has no moment in rev-vdW-DF2, but r²SCAN+rVV10 has a magnetic state that is 41 meV an atom lower, which isn't used.", "method": "Plane-wave PAW DFT in our DFT code. rev-vdW-DF2 made the structures and vibrations, from starts that learned potentials proposed, and r²SCAN+rVV10, optB88-vdW and RPBE are single points on those structures. optB88-vdW is close kin to rev-vdW-DF2, so their agreement shows little, and RPBE has no dispersion, so it binds large fragments too weakly. A star marks what is adsorbed. Each fragment is alone in its cell on a clean face, where a film that grows is crowded and rough. Energies are electronic, with no zero-point energy unless they say so. The slab is Al56Co56, with its lowest 56 atoms held, in a cell of 1.60 nm² by 27.5 Å, with a dipole correction. Its k-mesh is 2×2 shifted for structures and 2×2 shifted for energies, which are extrapolated from a Gaussian smearing of 0.2 eV. Each energy had a search for lower electronic states. rev-vdW-DF2's also tested for a magnet, and the other methods have spin only where it found one. Wavenumbers are with the slab held still, so by the reduced mass the stretch of a bond to one of its atoms is too low, by up to about half where that atom is much the lighter. Reactants and products are each at their lowest found, and apart, from runs that aren't among those timed here. Atoms count as bonded within 1.22 times the sum of their covalent radii plus 0.1 Å, and hollows of different stacking aren't told apart.", "search": "The learned potential PET-MAD began 18 scans and 40 guesses with the bonds half made, and refined the lowest, which it also tried at 24 other places. Another learned potential climbed from 32 copies of the lowest tops. DFT tried 3 of the lowest paths, and a lower one may exist. Moves between sites and conformers are taken to be faster than the step. One calculator jumped between all these structures, which is the likely cause of any warning on its trajectory's energy.", "known_errors": ["Against 15 barriers of small molecules on Ru, Rh, Ir and NiAl, derived from measurements (three are those of functionals that match molecular beams, one of them RPBE), the mean absolute error was 0.41 eV (46% of the mean size) in rev-vdW-DF2, 0.50 (55%) in r²SCAN+rVV10, 0.35 (39%) in optB88-vdW and 0.16 (18%) in RPBE. On average rev-vdW-DF2 put the 7 from the gas 0.56 eV (77%) too low, the 5 splittings on the surface 0.29 eV (31%) too low and the 3 recombinations 0.28 eV (22%) too high. In rev-vdW-DF2, 29 differences between them of over 0.2 eV (0.87 on average) were 58% off, and 86% had the right sign. So rev-vdW-DF2 missed our pass mark (0.2 eV and 25%, with differences under 50% off and 85% right in sign). RPBE met it. Trends between faces are barely tested. No measured case had a halogen, a precursor or a large ligand, or was on Mo or a silicide.", "In all 26 whole reactions that were checked against tabulated enthalpies (of metal halides, carbonyls and RuO₄), all four methods put the way from the gaseous precursor to the film too far uphill, by a mean 1.6 to 1.9 eV a molecule (47% to 57% of the mean size). Their spread doesn't show this error, and how it's shared among the steps is unknown.", "A random 162 steps were searched again on PET-MAD alone, about three times as hard and from another seed. In rev-vdW-DF2 its top was over 0.1 eV lower (about 14% of a typical barrier) in 24, and that much higher in 11. Only 10 of the lower ones were converged saddles that lead to the products, and those were at most 0.5 eV lower.", "As a test of the program alone, VASP made r²SCAN+rVV10 single points on the same structures for 1099 steps of smaller fragments without spin. Its barriers differed from our DFT code's by a mean 0.004 eV (0.6% of their mean size), and by at most 0.03."], "outcome": "On the lowest proposed path DFT couldn't converge this step's saddle, so the barrier is only an estimate, which may be too high or too low. The top is no stationary point: DFT relaxed it with its reacting coordinates held where PET-MAD's path was highest, and with springs on any other bond within the adsorbate that was about to part. Its distances from the slab were held too, as a first relaxation slid away from that point or was otherwise unsound. ", "reaction_energy_eV": {"rev-vdW-DF2": 0.3, "optB88-vdW": 0.28, "RPBE": 0.16, "signs": "agree"}, "in_rev-vdW-DF2": {"apart": {"Co(tmeda)Cl*": "Co to 2 Al and 1 Co; Cl to 1 Co", "Al(C2H5)3Cl*": "Al to 2 Al and 2 Co; C to 1 Co; H to 1 Co (×2); C to 1 Al and 1 Co; Cl to 1 Al", "Al(C2H5)2Cl*": "Al to 1 Al and 1 Co; Cl to 1 Co", "Co(tmeda)(C2H5)Cl*": "Co to 2 Al and 1 Co; C to 1 Co; H to 1 Co (×2); Cl to 1 Al and 2 Co"}, "at_the_top": {"bonds_to_the_slab_Å": {"Co1–Co(s)": [2.79], "Co1–Al(s)": [2.8], "Cl26–Co(s)": [2.22], "Cl26–Al(s)": [2.56]}, "own_bonds_Å": {"Co1–N6": 2.25, "C2–N6": 1.48, "N6–C7": 1.48, "N6–C11": 1.49, "C11–C14": 1.51, "Co1–N17": 2.1, "C14–N17": 1.5, "N17–C18": 1.48, "N17–C22": 1.5, "Co1–Cl26": 2.24, "Al27–C28": 1.98, "C28–H29": 1.15, "C28–C31": 1.52, "Al27–C35": 1.99, "C35–C38": 1.53, "Co1–C42": 2.13, "Al27–C42": 2.37, "C42–C45": 1.53, "Al27–Cl49": 2.17}, "bader_charge_e": -0.43, "bader_charges_e": {"Co1": 0.54, "C2": 0.29, "N6": -0.93, "C7": 0.3, "C11": 0.3, "C14": 0.29, "N17": -0.92, "C18": 0.28, "C22": 0.24, "Cl26": -0.62, "Al27": 2.27, "C28": -0.62, "C31": 0.03, "C35": -0.65, "C38": 0.03, "C42": -0.43, "C45": 0.01, "Cl49": -0.83}, "work_function_eV": {"clean": 5.01, "with_it": 4.01}, "d_band_centre_of_the_bonded_atoms_when_clean_eV": -0.72, "moment_of_the_cell_μB": 0.11, "largest_move_of_a_slab_atom_Å": 0.1, "wavenumbers_cm-1": "33 38 42 47 55 64 66 79 82 98 105 106 113 116 124 130 146 156 167 175 179 185 191 204 209 224 230 234 243 255 260 264 278 279 285 291 307 326 327 334 372 377 408 413 426 452 490 508 553 571 576 626 646 673 718 753 776 823 855 874 903 920 927 933 965 970 988 988 989 1020 1021 1029 1042 1067 1080 1100 1102 1124 1129 1152 1159 1181 1195 1199 1200 1223 1249 1268 1302 1326 1329 1342 1352 1355 1362 1370 1376 1388 1393 1399 1405 1410 1412 1417 1421 1430 1431 1436 1439 1443 1444 1450 1452 1460 1462 1465 2445 2552 2791 2841 2857 2886 2886 2893 2900 2907 2912 2913 2914 2918 2930 2931 2951 2959 2964 2988 2994 2996 2997 3006 3016 3020 3034 3035 3049 3051 3059"}}, "notes": ["Whatever has over nine atoms other than H is in a wider cell than the rest. Each energy is taken against its own cell's clean slab."], "doubts": ["Some of these results are doubtful; see the notes after them."], "notes_on_the_results": {"doubts": ["Co(tmeda)Cl* has a moment, but r²SCAN+rVV10 would make the whole slab a magnet. So that method ran without spin, and its energy includes rev-vdW-DF2's change with spin, of -0.22 eV.", "Co(tmeda)(C2H5)Cl* has a moment, but r²SCAN+rVV10 would make the whole slab a magnet. So that method ran without spin, and its energy includes rev-vdW-DF2's change with spin, of -0.07 eV.", "Co(tmeda)(C2H5)Cl* had the program's warning on its electronic state: unconfirmed state.", "The top has a moment, but r²SCAN+rVV10 would make the whole slab a magnet. So that method ran without spin, and its energy includes rev-vdW-DF2's change with spin, of -0.01 eV.", "The top had the program's warning on its electronic state: lower energy magnetic state."]}, "run_times": ["a search for a fragment's poses with the learned potential PET-MAD (138 atoms): 2,057 s on 16 vCPUs (Intel Xeon).", "a search for a step's saddles with the learned potential PET-MAD (161 atoms): 3,639 s on 16 vCPUs (AMD EPYC).", "rev-vdW-DF2 search for a saddle and its ends in our DFT code, with the learned potential PET-MAD choosing the steps, 2 runs (161 atoms): 25,103 to 36,409 s each on 16 vCPUs (AMD EPYC, Intel Xeon).", "rev-vdW-DF2 relaxation of a slab in our DFT code (112 atoms): 90 s on 16 vCPUs (AMD EPYC).", "rev-vdW-DF2 single point on a slab in our DFT code, with a search for lower electronic states, 4 runs (112 to 161 atoms): 52 to 1,877 s each on 16 vCPUs (AMD EPYC, Intel Xeon).", "r²SCAN+rVV10 single point on a slab in our DFT code, with a search for lower electronic states, 2 runs (112 to 161 atoms): 224 to 233 s each on 16 vCPUs (AMD EPYC).", "optB88-vdW single point on a slab in our DFT code, with a search for lower electronic states, 2 runs (112 to 161 atoms): 51 to 5,067 s each on 16 vCPUs (AMD EPYC, Intel Xeon).", "RPBE single point on a slab in our DFT code, with a search for lower electronic states, 2 runs (112 to 161 atoms): 48 to 2,184 s each on 16 vCPUs (AMD EPYC, Intel Xeon).", "searches for saddles and their ends with a learned potential, and not DFT (161 atoms): 31 s on one shared H100.", "rev-vdW-DF2 relaxation of a held top in our DFT code, with the learned potential PET-MAD choosing the steps, 2 runs (161 atoms): 461 to 724 s each on 16 vCPUs (AMD EPYC, Intel Xeon).", "rev-vdW-DF2 force constants of an adsorbate by finite differences in our DFT code, 9 runs (161 atoms): 1,551 to 5,463 s each on 16 vCPUs (AMD EPYC, Intel Xeon)."]}